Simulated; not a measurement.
{"formula": "V3Mo3Ge2", "space_group": "R32", "property": "Bader charges", "method": {"name": "r²SCAN, with Bader's analysis of the density", "program": "our DFT code", "known_error": "In our tests on over 100 crystals, our DFT code's and VASP's mean charges of an element differed by 0.01 e in the median, and by about 0.3 e at most, in perchlorates, where our DFT code's match a calculation with all the electrons."}, "notes": ["A Bader charge is not an oxidation state: in a salt it's usually smaller, and in an alloy it also counts how the atoms share the space.", "Our own script averages the atoms' charges, and gives any maximum of the density on a bond between two like atoms of a non-metal or metalloid to those atoms.", "Electrons between the atoms, as in an electride, count as an atom's unless the density has a maximum there."], "structure": {"cell": {"a": 6.833, "c": 8.354}, "sites": [["V", "9d", 0.2529, 0, 0], ["Mo", "9e", 0.7519, 0, 0.5], ["Ge", "6c", 0, 0, 0.2416]], "relaxed_in": "r²SCAN", "starting_structure": "a calculated one, made by putting other elements into a structure from the Materials Project or the Crystallography Open Database and relaxing it with the learned potential PET-OMat"}, "values": {"mean_charges_e": {"V": 0.8, "Mo": -0.17, "Ge": -0.94}, "mean_basin_volumes_Å3": {"V": 10.5, "Mo": 16.1, "Ge": 16.4}}, "ground_state": {"method": "r²SCAN", "program": "our DFT code", "energy_above_hull_meV_per_atom": 0, "magnetic_order": "none"}, "run_times": {"this_property": ["Our DFT code, r²SCAN single point with Bader charges (8 atoms, 864 k-points): 52 s on 4 vCPUs (AMD EPYC)."]}}